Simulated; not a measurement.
{"formula": "HoNiO3", "space_group": "Pnma", "property": "relaxed structure and formation energy", "method": {"name": "r²SCAN+U (U = 2.4 eV on Ni)", "program": "our DFT code", "known_error": "On oxides and halides with a U in our tests, it missed measured formation enthalpies by 0.03 eV per atom and volumes by 1% on average. Its competing phases and elements may have used one too. Put on one zero, their energies agreed within 0.13 meV per atom in nine of ten, but about one magnetic run in fifty ended in another state."}, "notes": ["A learned potential took the relaxation's first steps, and DFT finished it. No distortion of lower symmetry was looked for, except any that an order of spins or orbitals brings, so the crystal may be unstable against one.", "The hull is built from a list of measured and predicted phases of these elements, in the same method. Most of those were relaxed by a learned potential and then loosely by DFT, which in a few left the potential's cell as it was.", "The energies of the metals with a U, and of O₂, F₂ and Cl₂, each have a shift that is fitted to measured formation enthalpies.", "The states at the Fermi level are averaged over about 0.1 eV.", "A label such as O1 counts that element's sites, in the structure's order.", "The formation energy is relative to hcp Ho (taken without spin, though weak 5d moments would lower that metal by about 20 meV per atom in r²SCAN with 4f frozen), Ni's fitted energy and O₂'s fitted energy.", "Ho is calculated as trivalent, with its 4f electrons held in the core, so their moment and levels are left out. Its PAW file is pslibrary's, regenerated with an added f projector that was set by agreement with VASP.", "Holding 4f in the core leaves false steps in formation energy from one lanthanide to the next. In our tests against measurement, and relative to La₂O₃, the sesquioxides in plain r²SCAN are bound too weakly by 0.4 eV for each Pr, 0.25 for Nd and 0.1 for Sm, and too strongly by up to 0.1 for Tb to Er and 0.2 for Tm. Gd's and Lu's, with 4f in the valence, are 0.15 and 0.2 too weak on that scale. The steps are smaller in alloys. The energy above the hull mostly cancels these steps. A frozen 4f shell overstates the lanthanides' contraction.", "r²SCAN+U can choose the wrong magnetic order, or give one to a crystal that really has none."], "caution": "Some of these results are doubtful; see the notes after them.", "values": {"formation_energy_eV_per_atom": -2.552, "energy_above_hull_meV_per_atom": 0, "band_gap_eV": 0.0, "states_at_fermi_level_per_eV_per_atom": 0.13, "unenhanced_sommerfeld_coefficient_mJ_per_K2_per_mol_of_atoms": 0.3, "density_g_per_cm3": 8.62, "volume_Å3_per_atom": 10.47, "magnetic_order_without_4f_moments": "ferromagnetic", "kind_of_order_is_decided_in_this_method": true, "net_moment_without_4f_moments_μB_per_formula_unit": 1.0, "dimensions_of_bonding": 3, "is_polar": false, "nearest_neighbours_Å": {"Ni–O": 1.92, "Ho–O": 2.23}, "neighbours": {"Ho": "8 O at 2.23 to 2.56 Å [1 more O at 3.05 Å]", "Ni": "6 O (2 at 1.92, 2 at 1.94 and 2 at 2.01 Å) [NiO₆ octahedron]", "O1": "2 Ni at 1.92 Å (146° apart) and 2 Ho at 2.23 and 2.27 Å", "O2": "2 Ni at 1.94 and 2.01 Å (147° apart) and 3 Ho (1 at 2.28, 1 at 2.42 and 1 at 2.56 Å)"}, "shortest_distances_of_other_pairs_Å": {"Ho–Ni": 2.98, "Ho–Ho": 3.63, "Ni–Ni": 3.68}, "lowest_mixture_of_other_formulas": [{"formula": "Ho2O2(O2)", "space_group": "C2/m", "share_of_atoms": 0.429, "formation_energy_eV_per_atom": -3.395, "structure_is_by_analogy": true}, {"formula": "Ni7O8", "space_group": "Fm-3m", "share_of_atoms": 0.429, "formation_energy_eV_per_atom": -1.166, "structure_is_from": "our own calculations"}, {"formula": "Ho2O3", "space_group": "Ia-3", "share_of_atoms": 0.143, "formation_energy_eV_per_atom": -4.035, "structure_is_from": "the Materials Project"}], "energy_above_that_mixture_meV_per_atom": -21}, "measured": ["Measured: volume 10.60 Å³/atom (diffraction)."], "structure": {"cell": {"a": 5.532, "b": 7.362, "c": 5.141}, "sites": [["Ho", "4c", 0.0777, 0.25, 0.4788], ["Ni", "4a", 0, 0, 0], ["O", "4c", 0.4704, 0.25, 0.6036], ["O", "8d", 0.1935, 0.5515, 0.6948]], "relaxed_in": "r²SCAN+U (U = 2.4 eV on Ni)", "before_relaxation": {"source": "a calculated one from the Materials Project", "space_group": "Pnma", "cell": {"a": 5.497, "b": 7.36, "c": 5.131}, "sites": [["Ho", "4c", 0.0758, 0.25, 0.4797], ["Ni", "4a", 0, 0, 0], ["O", "4c", 0.4711, 0.25, 0.6022], ["O", "8d", 0.1949, 0.5511, 0.6942]]}}, "notes_on_the_results": {"notes": ["Through its 8 O, Ho shares faces with 2 Ni, edges with 4 Ho and 4 Ni, and corners with 6 Ho and 2 Ni. Through its 6 O, Ni shares faces with 2 Ho, edges with 4 Ho, and corners with 2 Ho and 6 Ni (Ni–O–Ni 146 to 147°).", "Another structure of this formula, one built by analogy with a form of PrNiO₃, in space group R-3c, lies 58 meV per atom above the crystal.", "The relaxed crystal is itself among the listed phases, one from the Materials Project, and the Materials Project or the COD lists a sample in its space group.", "Occupations of the d shells' natural orbitals, out of 1 for each spin, with U = 2.4 eV on Ni: Ni, majority 1.00 × 2, 0.99, 0.89, 0.79 and minority 1.00, 0.99 × 2, 0.28, 0.24.", "The electrons with a U may settle in several states, and this is the lowest that a search found in this cell.", "It has no gap, as the valence and conduction bands overlap, by at least 0.21 eV.", "The crystal comes out as a metal with its U, which suits insulators: a U favours moments, and an order of charges or orbitals that would open a gap can be missed."]}, "run_times": {"relaxation_and_ground_state": ["The learned potential PET-OMat, first guess at the structure, which DFT may not use (20 atoms): 13 s on 4 vCPUs (AMD EPYC).", "Our DFT code, r²SCAN+U single point, 13 runs (20 atoms): from 12 s (24 k-points, spin-polarised, light settings) to 31 s (48 k-points, spin-polarised) on 4 vCPUs (AMD EPYC), summing to 3.9 min.", "Our DFT code, r²SCAN+U single point, 21 runs (spin-polarised): from 11 s (20 atoms, 144 k-points, light settings) to 92 s (40 atoms, 72 k-points, light settings) on 16 vCPUs, summing to 14 min.", "Our DFT code, r²SCAN+U search for the lowest filling of the orbitals, 4 runs (20 atoms, 18 k-points, spin-polarised, light settings): 19 to 24 s each on 4 vCPUs (AMD EPYC), summing to 85 s.", "Our DFT code, r²SCAN+U relaxation, 8 runs (spin-polarised): from 34 s (20 atoms, 200 k-points, 5 steps) to 2.6 min (40 atoms, 96 k-points, 7 steps) on 16 vCPUs (AMD EPYC), summing to 9.3 min.", "Our DFT code, r²SCAN+U single point with band energies, 6 runs (20 atoms, 420 k-points, spin-polarised): from 31 s (bands at 58 k-points) to 48 s (bands at 302 k-points) on 16 vCPUs (AMD EPYC), summing to 4.1 min.", "Together these used 7.7 vCPU-hours."]}}